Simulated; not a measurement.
{"formula": "Sr2TiWO6", "space_group": "P-1", "property": "phonon spectrum", "method": {"name": "harmonic phonons by finite displacements in r²SCAN+U", "program": "Our DFT code for the forces and phonopy 4.13 for the interpolation, with our own scripts for the force constants and sums", "known_error": "In our tests of r²SCAN, 11 of 136 crystals with a measured structure had an imaginary mode, and in 7 crystals whose lowest mode was at 20i to 73i cm⁻¹, VASP's lay within 9 cm⁻¹ of it."}, "notes": ["The force constants are from frozen waves at 8 distinct wavevectors, on a superlattice that is at least 11 Å across.", "The LO–TO splitting is from Born charges and ε∞ found by perturbation theory in our DFT code with PBEsol+U, on the crystal as relaxed in PBEsol+U, with a U of 6.2 eV on W, so the longitudinal modes and the highest frequency are less sure than the rest.", "The zone's boundary is listed only where a wave doubles the cell.", "The dispersion's lines are in the reciprocal axes of the conventional cell, and run from Γ up to the wave that doubles the primitive cell. A point with * is interpolated, which is least sure for the lowest branches, and can make a real mode imaginary. At ζ = 0 the longitudinal modes have their shift for that direction.", "A negative frequency is an imaginary one.", "Wavevectors q are in the reciprocal axes of the conventional cell.", "The values leave out spin–orbit coupling.", "The remaining notes are on the crystal's structure and ground state.", "The gap in r²SCAN+U may be too narrow, but a U on Mo or W can also open a gap in a crystal that is really a metal.", "The magnetic orders were compared without spin–orbit coupling, which is strong on W, and can change which is lowest.", "r²SCAN+U can choose the wrong magnetic order, or give one to a crystal that really has none.", "With a U, an order of the d orbitals can distort a crystal far more than it really does."], "caution": "Some of these results are doubtful; see the notes after them.", "structure": {"cell": {"a": 5.547, "b": 5.547, "c": 5.594, "alpha": 60.62, "beta": 60.68, "gamma": 89.94}, "sites": [["Sr", "2i", 0.2504, 0.7488, 0.5001], ["Ti", "1a", 0, 0, 0], ["W", "1e", 0.5, 0.5, 0], ["O", "2i", 0.209, 0.2799, 0.0071], ["O", "2i", 0.2373, 0.252, 0.5132], ["O", "2i", 0.2902, 0.7937, 0.9867]], "relaxed_in": "r²SCAN+U (U = 1.4 eV on Ti and 3 eV on W)", "starting_structure": "a calculated one from the Alexandria database"}, "values": {"has_imaginary_modes": null, "most_imaginary_frequency_cm-1": null, "most_imaginary_at": null, "highest_frequency_cm-1": null, "optical_frequencies_at_gamma_cm-1": null, "frequencies_at_zone_boundary_cm-1": null, "dispersion_cm-1": null, "density_of_states": null, "mean_frequency_cm-1": null, "zero_point_energy_meV_per_atom": null, "vibrational_entropy_J_per_K_mol_atoms": null, "isochoric_heat_capacity_J_per_K_mol_atoms": null}, "ground_state": {"method": "r²SCAN+U", "program": "our DFT code", "energy_above_hull_meV_per_atom": 45, "magnetic_order": "antiferromagnetic"}, "notes_on_the_results": {"notes": ["There are imaginary modes at 6 of the 8 wavevectors that were calculated. The lowest calculated mode is 668i cm⁻¹ at q = (1/2, 0, 0). It has 87% of its kinetic energy on O and 12% on Ti. O moves furthest. So the crystal, as calculated, would distort at 0 K. But the noise in the force constants is put at 2.04 eV/Å², far above the usual. With a Hubbard U that can mean that the slightest shifts rearrange the electrons, so that the forces aren't proportional to them. The size of that frequency then means little.", "The optical frequencies at Γ are without the shift of the longitudinal modes, which takes none above the highest.", "The sums over the modes don't count as values, since they need every mode to be real. With every imaginary mode, which is 5.8% of all, taken as a real one of the same size, the sums over the zone give a mean frequency of 313 cm⁻¹, a zero-point energy of 58.1 meV per atom, and at 298 K an entropy of 22.9 and a heat capacity of 20.1 J/(K·mol of atoms).", "With a Hubbard U, so large an imaginary mode, beside unusually noisy force constants, probably means that the electrons' calculated state is itself unstable, or nearly so, to an order of charges or orbitals that its cell or symmetry leaves out. It then doesn't show that the real crystal distorts. So none of its frequencies counts as a value.", "The forces are those of its calculated antiferromagnetic order at 0 K.", "Its d or f orbitals are ordered, and how its modes split depends on which of their states the search found.", "The remaining notes are on the crystal's structure and ground state.", "The crystal's relaxation began in space group C2/m with 10 atoms in the primitive cell, and didn't keep that symmetry.", "The lowest calculated mixture of competing phases rests on the fitted energy of W, with which that metal's compounds are usually off by 0.1 eV for each of its atoms, and seldom by over 0.3. Alloys and other metal-rich compounds of W are left out in r²SCAN+U, and one of them might lower the mixture."]}, "run_times": {"this_property": ["Our DFT code, r²SCAN+U single point, 151 runs (spin-polarised): from 21 s (20 atoms, 240 k-points) to 21 min (40 atoms, 120 k-points) on 16 vCPUs, summing to 10 h.", "Our DFT code, PBEsol+U single point, 4 runs (20 atoms, spin-polarised): from 7 s (24 k-points, light settings) to 21 s (36 k-points) on 4 vCPUs (Intel Xeon), summing to 59 s.", "Our DFT code, PBEsol+U single point (20 atoms, 192 k-points, spin-polarised): 31 s on 16 vCPUs (Intel Xeon).", "Our DFT code, PBEsol+U search for the lowest filling of the orbitals, 2 runs (20 atoms, 12 k-points, spin-polarised, light settings): 10 to 46 s each on 4 vCPUs (Intel Xeon).", "Our DFT code, PBEsol+U relaxation, 2 runs (20 atoms, spin-polarised): 17 s (72 k-points, 10 steps) and 27 s (150 k-points, 2 steps) on 16 vCPUs.", "Our DFT code, PBEsol+U single point with band energies, 2 runs (20 atoms, 150 k-points, spin-polarised): 42 s (bands at 82 k-points) and 59 s (bands at 275 k-points) on 16 vCPUs (Intel Xeon).", "Our DFT code, PBEsol+U DFPT permittivity and Born charges with their ground state (20 atoms, 96 k-points, further k-points of its own for the field's response, spin-polarised): 4.8 min on 16 vCPUs (Intel Xeon).", "phonopy, phonon spectrum and thermal properties from given force constants (10 atoms): 5 s on 4 vCPUs (AMD EPYC).", "phonopy, phonon density of states from given force constants (10 atoms): 3 s on 4 vCPUs (AMD EPYC).", "phonopy, phonon dispersion from given force constants (10 atoms): 2 s on 4 vCPUs (AMD EPYC).", "Together these used 165 vCPU-hours."]}}